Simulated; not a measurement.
{"material": "amorphous MgTiO₃ on Si", "family": "amorphous insulators on silicon, germanium and other cubic channels", "design": {"channel": "Si", "host": "Mg", "guest": "Ti", "share": 0.5, "nitrogen": 0}, "what": "one periodic stack of amorphous MgTiO₃ and Si(001), with two interfaces", "formula": "Mg25Ti25O91Si88", "method": "A stack is periodic, with two abrupt interfaces on Si(001), and has no native oxide, interlayer, hydrogen or fixed charge. The insulator has just enough extra anions to take the electrons of the faces' cut bonds. The insulator was melted and quenched between the faces by the learned potential PET-MAD, with every mass set to 25 u, under restraints that keep the channel whole, its back bonds free of anions, the anions apart and the film unpolarised. Then r²SCAN relaxed it for up to about eight steps at one k-point, with the channel's inner planes held, and lined up the two sides by the potentials at their atoms. The insulator's edges are medians over 6 cells of the glass alone, which PET-MAD quenched and r²SCAN relaxed. They are from PBE0 with 1/ε∞ of exact exchange, in one snapshot of PET-MAD's zero-point and 300 K vibrations. The channel's edges are HSE06's at r²SCAN's lattice, with the valence edge raised as spin–orbit coupling raises r²SCAN's. The code is our DFT code, but for the channel's lattice and spin–orbit shift and the glass's ε∞, which are VASP's.", "check_against_measurements": {"summary": "This method failed its check, against internal photoemission from one group on 12 channels and photoemission from seven groups on silicon. Between channels, a change in the insulator's conduction edge over the channel's valence edge was 0.68 eV off (root mean square), where 0.5 was allowed and predicting no change gives 0.70. A change of insulator was 0.69 eV off for electrons, against 0.64, and 0.87 for holes, against 0.92. Without silica, both were about twice as far off as predicting no change. Against internal photoemission, the conduction edges of insulators other than silica lay 0.5 eV too low on silicon, on average, and 0.5 eV too high on germanium. Barriers for holes were 0.7 eV too high on average, and Al₂O₃'s and HfO₂'s on silicon 0.9 to 2.3 eV too high. Nine of the alloy channels weren't compared, SiGe among them. The channel's gap, which the barrier for electrons subtracts, is unchecked, as are the density, the permittivity and the bonds.", "properties": {}}, "caveats": ["The potential feels no long-range field, and it sets where the ions near the interface end up, and so the interface's dipole. Melting eight pairs again in r²SCAN moved their mean barriers by up to 0.7 eV, and the standard errors leave that out.", "A stack has a gap if r²SCAN gives it over 0.3 eV at its one k-point. The others are averaged in, and the mean is unsound if they are the majority.", "By our own rule, a cell is partly crystallised if its cations' strongest Bragg peak is over half a perfect crystal's. Glassy ones have 0.15 to 0.4 of it, and some lie between.", "The hybrid's gaps of these glasses can miss those of real films by about 2 eV either way. Silica's is 9.9 eV against a measured 8.9 (Afanas'ev and Stesmans, 2000)."], "against_photoemission": "This very pair wasn't compared. In the check's MgO on Si, the insulator's conduction edge over the channel's valence edge is 0.80 eV below one group's measured value, and the barrier for holes is 0.31 eV above what follows from that group's gap of the insulator. In the check's TiO₂ on Si, the barrier for holes is 1.13 eV above one group's measured value. This design may miss by another amount.", "this_stack": {"electron_barrier_ev": 0.45, "hole_barrier_ev": 3.666, "r2scan_gap_at_one_k_point_ev": 0.365}, "mean_of_all_stacks": {"electron_barrier_ev": 0.495, "hole_barrier_ev": 3.624, "percent_with_a_gap": 60.0}, "partly_crystallised": false, "strongest_bragg_peak_of_the_cations": 0.224, "mean_atom_of_the_channel_faces": {"bonds_to_insulator_anions": 2.0, "bonds_to_insulator_cations": 0.0, "bonds_along_the_face": 0.0, "share_with_under_four_bonds": 0.0}, "largest_force_left_ev_angstrom": 0.224, "quench_ps": 13.8, "structure_from_learned_potential": {"lattice_angstrom": [[10.88, 0.0, 0.0], [0.0, 10.88, 0.0], [0.0, 0.0, 30.491]], "sites_fractional": [["Si", 0.954, 0.9663, 0.4522], ["Si", 0.2693, 0.2186, 0.4528], ["Si", 0.0313, 0.5193, 0.4447], ["Si", 0.2243, 0.7319, 0.4418], ["Si", 0.5239, 0.0203, 0.4454], ["Si", 0.7202, 0.2416, 0.4539], ["Si", 0.5403, 0.5599, 0.4497], ["Si", 0.7587, 0.751, 0.4364], ["Si", 0.1489, 0.3696, 0.4075], ["Si", 0.381, 0.1187, 0.3988], ["Si", 0.1107, 0.8791, 0.4035], ["Si", 0.382, 0.6337, 0.4019], ["Si", 0.6242, 0.3881, 0.4066], ["Si", 0.8704, 0.1309, 0.409], ["Si", 0.6284, 0.8811, 0.3988], ["Si", 0.8868, 0.6191, 0.3978], ["Si", 0.0059, 0.2516, 0.3623], ["Si", 0.246, 0.9971, 0.3578], ["Si", 0.0016, 0.7525, 0.355], ["Si", 0.2563, 0.5004, 0.3585], ["Si", 0.5036, 0.2569, 0.3585], ["Si", 0.7556, 0.0094, 0.3575], ["Si", 0.501, 0.756, 0.3558], ["Si", 0.7508, 0.497, 0.3572], ["Si", 0.125, 0.125, 0.3122], ["Si", 0.375, 0.375, 0.3122], ["Si", 0.125, 0.625, 0.3122], ["Si", 0.375, 0.875, 0.3122], ["Si", 0.625, 0.125, 0.3122], ["Si", 0.875, 0.375, 0.3122], ["Si", 0.625, 0.625, 0.3122], ["Si", 0.875, 0.875, 0.3122], ["Si", 0.0, 0.0, 0.2676], ["Si", 0.25, 0.25, 0.2676], ["Si", 0.0, 0.5, 0.2676], ["Si", 0.25, 0.75, 0.2676], ["Si", 0.5, 0.0, 0.2676], ["Si", 0.75, 0.25, 0.2676], ["Si", 0.5, 0.5, 0.2676], ["Si", 0.75, 0.75, 0.2676], ["Si", 0.125, 0.375, 0.223], ["Si", 0.375, 0.125, 0.223], ["Si", 0.125, 0.875, 0.223], ["Si", 0.375, 0.625, 0.223], ["Si", 0.625, 0.375, 0.223], ["Si", 0.875, 0.125, 0.223], ["Si", 0.625, 0.875, 0.223], ["Si", 0.875, 0.625, 0.223], ["Si", 0.0, 0.25, 0.1784], ["Si", 0.25, 0.0, 0.1784], ["Si", 0.0, 0.75, 0.1784], ["Si", 0.25, 0.5, 0.1784], ["Si", 0.5, 0.25, 0.1784], ["Si", 0.75, 0.0, 0.1784], ["Si", 0.5, 0.75, 0.1784], ["Si", 0.75, 0.5, 0.1784], ["Si", 0.125, 0.125, 0.1338], ["Si", 0.375, 0.375, 0.1338], ["Si", 0.125, 0.625, 0.1338], ["Si", 0.375, 0.875, 0.1338], ["Si", 0.625, 0.125, 0.1338], ["Si", 0.875, 0.375, 0.1338], ["Si", 0.625, 0.625, 0.1338], ["Si", 0.875, 0.875, 0.1338], ["Si", 0.0004, 0.9969, 0.0882], ["Si", 0.2537, 0.2472, 0.0893], ["Si", 0.0014, 0.4987, 0.0916], ["Si", 0.2471, 0.7479, 0.0883], ["Si", 0.5026, 0.9975, 0.0876], ["Si", 0.7491, 0.2516, 0.0899], ["Si", 0.5001, 0.4987, 0.0879], ["Si", 0.7487, 0.7513, 0.0881], ["Si", 0.1238, 0.3716, 0.0482], ["Si", 0.3783, 0.1267, 0.0432], ["Si", 0.1172, 0.8671, 0.0417], ["Si", 0.3694, 0.6175, 0.0433], ["Si", 0.6249, 0.3725, 0.0434], ["Si", 0.8758, 0.1272, 0.0461], ["Si", 0.6231, 0.8672, 0.04], ["Si", 0.8778, 0.6222, 0.0477], ["Si", 0.9827, 0.2735, 0.0024], ["Si", 0.2638, 0.9816, 0.0034], ["Si", 0.0163, 0.7087, 0.9971], ["Si", 0.2266, 0.5011, 0.0001], ["Si", 0.5232, 0.2301, 0.9967], ["Si", 0.7382, 0.0188, 0.0018], ["Si", 0.4622, 0.7649, 0.9977], ["Si", 0.7742, 0.4824, 0.0034], ["Ti", 0.3437, 0.9017, 0.5249], ["O", 0.8436, 0.1852, 0.5888], ["O", 0.9488, 0.7178, 0.9495], ["O", 0.7849, 0.7712, 0.7841], ["O", 0.4891, 0.765, 0.8461], ["O", 0.6253, 0.1169, 0.9842], ["O", 0.4547, 0.1351, 0.7895], ["O", 0.2541, 0.4264, 0.9552], ["Mg", 0.3677, 0.6897, 0.8943], ["O", 0.6691, 0.5594, 0.8135], ["Ti", 0.528, 0.1896, 0.8363], ["Ti", 0.8209, 0.3228, 0.8671], ["O", 0.2136, 0.5093, 0.8765], ["Ti", 0.5495, 0.4639, 0.83], ["O", 0.0676, 0.5467, 0.6957], ["Ti", 0.2056, 0.8284, 0.765], ["O", 0.8713, 0.6081, 0.7361], ["O", 0.3033, 0.4493, 0.6991], ["O", 0.5518, 0.5736, 0.5969], ["O", 0.7224, 0.0498, 0.7504], ["O", 0.0411, 0.5334, 0.7941], ["O", 0.188, 0.9538, 0.7262], ["Ti", 0.6314, 0.0628, 0.7015], ["Ti", 0.9658, 0.6725, 0.6787], ["O", 0.3141, 0.0868, 0.8674], ["Mg", 0.8338, 0.1848, 0.7676], ["O", 0.6764, 0.7766, 0.6966], ["Ti", 0.6489, 0.3636, 0.7194], ["O", 0.568, 0.0559, 0.8693], ["O", 0.5744, 0.2245, 0.6922], ["Mg", 0.9452, 0.0921, 0.9287], ["O", 0.4869, 0.9692, 0.6989], ["Mg", 0.1077, 0.1293, 0.5273], ["O", 0.3696, 0.8808, 0.9908], ["O", 0.8944, 0.6995, 0.5351], ["O", 0.4031, 0.7188, 0.6549], ["O", 0.8332, 0.6567, 0.6397], ["O", 0.6585, 0.6569, 0.4608], ["O", 0.2733, 0.9741, 0.6387], ["O", 0.5169, 0.3123, 0.5578], ["Mg", 0.4939, 0.2706, 0.6268], ["O", 0.8976, 0.2507, 0.8228], ["O", 0.629, 0.8616, 0.615], ["O", 0.2423, 0.3735, 0.7941], ["O", 0.0335, 0.8028, 0.7743], ["O", 0.9166, 0.8364, 0.6903], ["O", 0.1563, 0.3045, 0.5479], ["O", 0.1859, 0.1236, 0.7917], ["Ti", 0.2071, 0.9943, 0.8997], ["O", 0.748, 0.2952, 0.5023], ["Mg", 0.2389, 0.6198, 0.6829], ["Mg", 0.3777, 0.41, 0.7549], ["O", 0.4762, 0.7048, 0.9492], ["O", 0.2735, 0.5598, 0.5994], ["O", 0.2887, 0.8536, 0.8921], ["Mg", 0.9728, 0.4433, 0.7388], ["O", 0.3027, 0.7217, 0.7342], ["O", 0.8107, 0.1988, 0.9041], ["Mg", 0.4197, 0.9423, 0.8504], ["O", 0.2851, 0.0506, 0.5444], ["Ti", 0.4088, 0.7141, 0.7961], ["Ti", 0.7038, 0.6621, 0.7368], ["Ti", 0.2023, 0.527, 0.8197], ["O", 0.047, 0.0175, 0.8821], ["O", 0.4952, 0.5239, 0.8856], ["Ti", 0.9571, 0.8556, 0.5442], ["Ti", 0.9431, 0.6781, 0.7953], ["Mg", 0.8706, 0.9162, 0.7483], ["O", 0.0407, 0.5229, 0.5776], ["O", 0.8682, 0.8986, 0.5939], ["O", 0.666, 0.3378, 0.622], ["O", 0.1319, 0.2597, 0.8654], ["O", 0.1084, 0.8243, 0.5585], ["Mg", 0.6693, 0.7345, 0.8328], ["Mg", 0.6069, 0.6092, 0.9256], ["Ti", 0.1696, 0.3983, 0.5916], ["Mg", 0.5788, 0.4791, 0.5432], ["O", 0.4836, 0.5291, 0.4961], ["O", 0.7636, 0.4689, 0.5619], ["Mg", 0.7036, 0.5181, 0.6281], ["O", 0.9664, 0.0639, 0.7686], ["O", 0.4, 0.8123, 0.5713], ["Ti", 0.2566, 0.2306, 0.8303], ["Mg", 0.3902, 0.3897, 0.9136], ["O", 0.0778, 0.3355, 0.6382], ["Mg", 0.1001, 0.3808, 0.913], ["O", 0.8033, 0.3368, 0.7361], ["O", 0.49, 0.2842, 0.9498], ["O", 0.7277, 0.697, 0.8914], ["O", 0.1292, 0.6271, 0.4609], ["O", 0.3503, 0.8948, 0.79], ["Ti", 0.0957, 0.1222, 0.732], ["Mg", 0.7381, 0.0291, 0.5932], ["Ti", 0.4752, 0.1616, 0.5378], ["O", 0.4473, 0.1057, 0.5988], ["Ti", 0.9082, 0.5366, 0.5406], ["O", 0.5453, 0.7103, 0.7602], ["O", 0.4148, 0.3063, 0.8542], ["O", 0.9843, 0.9933, 0.505], ["O", 0.1115, 0.7378, 0.6514], ["Mg", 0.3552, 0.0479, 0.7434], ["O", 0.401, 0.5406, 0.8029], ["O", 0.298, 0.2832, 0.6271], ["O", 0.8777, 0.3778, 0.9937], ["O", 0.7416, 0.5442, 0.9568], ["O", 0.0678, 0.2908, 0.7257], ["O", 0.6548, 0.5228, 0.6984], ["Ti", 0.8732, 0.6283, 0.9052], ["Mg", 0.4519, 0.929, 0.6264], ["Ti", 0.7221, 0.2746, 0.5663], ["O", 0.0321, 0.2377, 0.9541], ["O", 0.74, 0.0163, 0.66], ["O", 0.4728, 0.9775, 0.495], ["O", 0.6407, 0.1199, 0.5514], ["O", 0.9423, 0.6873, 0.8544], ["O", 0.8021, 0.9961, 0.9542], ["O", 0.9128, 0.4539, 0.8931], ["Mg", 0.4809, 0.7879, 0.7065], ["O", 0.2688, 0.1846, 0.7096], ["Mg", 0.6719, 0.0935, 0.9199], ["O", 0.6541, 0.3196, 0.846], ["Ti", 0.205, 0.3211, 0.6841], ["Ti", 0.2596, 0.1064, 0.6057], ["Mg", 0.9803, 0.1813, 0.6293], ["Ti", 0.4142, 0.6586, 0.6012], ["Ti", 0.7677, 0.8306, 0.6434], ["O", 0.0292, 0.0804, 0.6795], ["O", 0.129, 0.6121, 0.9874], ["O", 0.0985, 0.097, 0.5922], ["Mg", 0.0286, 0.121, 0.829], ["O", 0.3759, 0.2297, 0.491], ["O", 0.5496, 0.3754, 0.7676], ["O", 0.2803, 0.8033, 0.4845], ["O", 0.2377, 0.6994, 0.8153], ["Mg", 0.1315, 0.6757, 0.5909], ["O", 0.9566, 0.4743, 0.4883], ["O", 0.2033, 0.0332, 0.9585], ["O", 0.6171, 0.1308, 0.4607], ["O", 0.1501, 0.1432, 0.4669], ["Mg", 0.108, 0.9203, 0.6636], ["O", 0.8505, 0.8513, 0.4635]]}, "structure_after_r2scan": {"lattice_angstrom": [[10.88, 0.0, 0.0], [0.0, 10.88, 0.0], [0.0, 0.0, 30.491]], "sites_fractional": [["Si", 0.9488, 0.9675, 0.4508], ["Si", 0.263, 0.2149, 0.4524], ["Si", 0.0312, 0.5151, 0.4427], ["Si", 0.2217, 0.7291, 0.4421], ["Si", 0.5241, 0.0202, 0.4442], ["Si", 0.7184, 0.2432, 0.4525], ["Si", 0.5344, 0.5565, 0.4471], ["Si", 0.7571, 0.745, 0.4359], ["Si", 0.1494, 0.3676, 0.4071], ["Si", 0.3789, 0.1168, 0.3991], ["Si", 0.1092, 0.8788, 0.4048], ["Si", 0.3785, 0.6346, 0.4009], ["Si", 0.622, 0.3873, 0.4056], ["Si", 0.8664, 0.1304, 0.4082], ["Si", 0.6308, 0.8808, 0.399], ["Si", 0.8864, 0.6163, 0.3974], ["Si", 0.0054, 0.2513, 0.3618], ["Si", 0.2447, 0.9953, 0.3577], ["Si", 0.0014, 0.7521, 0.3553], ["Si", 0.2551, 0.4995, 0.3578], ["Si", 0.5022, 0.2548, 0.3581], ["Si", 0.7549, 0.0085, 0.3566], ["Si", 0.5008, 0.7565, 0.3558], ["Si", 0.7499, 0.4962, 0.3565], ["Si", 0.125, 0.125, 0.3122], ["Si", 0.375, 0.375, 0.3122], ["Si", 0.125, 0.625, 0.3122], ["Si", 0.375, 0.875, 0.3122], ["Si", 0.625, 0.125, 0.3122], ["Si", 0.875, 0.375, 0.3122], ["Si", 0.625, 0.625, 0.3122], ["Si", 0.875, 0.875, 0.3122], ["Si", 0.0, 0.0, 0.2676], ["Si", 0.25, 0.25, 0.2676], ["Si", 0.0, 0.5, 0.2676], ["Si", 0.25, 0.75, 0.2676], ["Si", 0.5, 0.0, 0.2676], ["Si", 0.75, 0.25, 0.2676], ["Si", 0.5, 0.5, 0.2676], ["Si", 0.75, 0.75, 0.2676], ["Si", 0.125, 0.375, 0.223], ["Si", 0.375, 0.125, 0.223], ["Si", 0.125, 0.875, 0.223], ["Si", 0.375, 0.625, 0.223], ["Si", 0.625, 0.375, 0.223], ["Si", 0.875, 0.125, 0.223], ["Si", 0.625, 0.875, 0.223], ["Si", 0.875, 0.625, 0.223], ["Si", 0.0, 0.25, 0.1784], ["Si", 0.25, 0.0, 0.1784], ["Si", 0.0, 0.75, 0.1784], ["Si", 0.25, 0.5, 0.1784], ["Si", 0.5, 0.25, 0.1784], ["Si", 0.75, 0.0, 0.1784], ["Si", 0.5, 0.75, 0.1784], ["Si", 0.75, 0.5, 0.1784], ["Si", 0.125, 0.125, 0.1338], ["Si", 0.375, 0.375, 0.1338], ["Si", 0.125, 0.625, 0.1338], ["Si", 0.375, 0.875, 0.1338], ["Si", 0.625, 0.125, 0.1338], ["Si", 0.875, 0.375, 0.1338], ["Si", 0.625, 0.625, 0.1338], ["Si", 0.875, 0.875, 0.1338], ["Si", 0.9994, 0.9967, 0.0879], ["Si", 0.2528, 0.2481, 0.0895], ["Si", 0.002, 0.4979, 0.0913], ["Si", 0.2471, 0.7473, 0.0881], ["Si", 0.5019, 0.9992, 0.0873], ["Si", 0.7497, 0.2505, 0.089], ["Si", 0.4992, 0.5002, 0.0879], ["Si", 0.7483, 0.7519, 0.088], ["Si", 0.1244, 0.3706, 0.0473], ["Si", 0.3751, 0.1286, 0.0428], ["Si", 0.1162, 0.8658, 0.0415], ["Si", 0.3696, 0.6188, 0.0423], ["Si", 0.6235, 0.3746, 0.043], ["Si", 0.8754, 0.1247, 0.0442], ["Si", 0.6236, 0.8699, 0.0395], ["Si", 0.8776, 0.6222, 0.0476], ["Si", 0.984, 0.2717, 0.0013], ["Si", 0.2615, 0.9825, 0.0037], ["Si", 0.0176, 0.706, 0.9974], ["Si", 0.2272, 0.501, 0.9996], ["Si", 0.5199, 0.2331, 0.9968], ["Si", 0.7346, 0.0202, 0.9991], ["Si", 0.4619, 0.771, 0.9984], ["Si", 0.7771, 0.4801, 0.0038], ["Ti", 0.3464, 0.8967, 0.5238], ["O", 0.8601, 0.2015, 0.5877], ["O", 0.948, 0.7184, 0.9496], ["O", 0.776, 0.7828, 0.785], ["O", 0.4955, 0.7895, 0.8423], ["O", 0.6208, 0.1198, 0.9853], ["O", 0.4388, 0.1277, 0.7875], ["O", 0.2591, 0.4249, 0.9551], ["Mg", 0.382, 0.7217, 0.8929], ["O", 0.6467, 0.5881, 0.809], ["Ti", 0.5303, 0.2136, 0.8241], ["Ti", 0.8194, 0.3294, 0.8657], ["O", 0.2122, 0.4968, 0.8744], ["Ti", 0.5414, 0.4804, 0.8315], ["O", 0.0448, 0.5668, 0.6955], ["Ti", 0.1912, 0.8252, 0.7659], ["O", 0.8461, 0.5797, 0.752], ["O", 0.2974, 0.4468, 0.6976], ["O", 0.5509, 0.566, 0.596], ["O", 0.7204, 0.0473, 0.743], ["O", 0.0522, 0.5395, 0.7925], ["O", 0.1807, 0.9507, 0.7245], ["Ti", 0.6276, 0.0611, 0.695], ["Ti", 0.9751, 0.6844, 0.6636], ["O", 0.3052, 0.1061, 0.8684], ["Mg", 0.8303, 0.1796, 0.7636], ["O", 0.704, 0.7745, 0.701], ["Ti", 0.647, 0.3587, 0.7174], ["O", 0.5676, 0.0914, 0.8622], ["O", 0.5687, 0.22, 0.6879], ["Mg", 0.9318, 0.0962, 0.9268], ["O", 0.4868, 0.9653, 0.6928], ["Mg", 0.0913, 0.119, 0.5256], ["O", 0.3667, 0.8834, 0.9887], ["O", 0.8649, 0.677, 0.5255], ["O", 0.3883, 0.6918, 0.659], ["O", 0.8238, 0.6554, 0.634], ["O", 0.6525, 0.654, 0.4587], ["O", 0.274, 0.9852, 0.6357], ["O", 0.5322, 0.3142, 0.5523], ["Mg", 0.4933, 0.2657, 0.6203], ["O", 0.883, 0.2471, 0.8199], ["O", 0.59, 0.8101, 0.6273], ["O", 0.2446, 0.378, 0.7911], ["O", 0.0204, 0.8027, 0.7738], ["O", 0.9297, 0.8356, 0.6839], ["O", 0.1564, 0.2929, 0.5477], ["O", 0.1765, 0.128, 0.7908], ["Ti", 0.2017, 0.007, 0.8998], ["O", 0.7524, 0.2974, 0.5002], ["Mg", 0.231, 0.6172, 0.6828], ["Mg", 0.3814, 0.4183, 0.7533], ["O", 0.4802, 0.7152, 0.949], ["O", 0.2815, 0.5549, 0.5913], ["O", 0.2917, 0.8743, 0.8888], ["Mg", 0.9709, 0.4439, 0.7376], ["O", 0.261, 0.7064, 0.7373], ["O", 0.801, 0.212, 0.9044], ["Mg", 0.4155, 0.9741, 0.8429], ["O", 0.2517, 0.0203, 0.5403], ["Ti", 0.41, 0.7303, 0.7936], ["Ti", 0.7001, 0.6653, 0.7476], ["Ti", 0.2114, 0.5323, 0.8191], ["O", 0.0407, 0.0226, 0.8811], ["O", 0.4898, 0.5354, 0.8861], ["Ti", 0.9221, 0.8367, 0.5339], ["Ti", 0.9413, 0.669, 0.796], ["Mg", 0.8702, 0.9086, 0.7439], ["O", 0.0446, 0.5231, 0.5733], ["O", 0.8337, 0.8762, 0.5851], ["O", 0.6653, 0.3313, 0.6208], ["O", 0.1176, 0.2653, 0.8611], ["O", 0.0699, 0.8055, 0.5485], ["Mg", 0.6756, 0.7532, 0.8383], ["Mg", 0.6047, 0.6075, 0.9291], ["Ti", 0.1745, 0.3987, 0.5879], ["Mg", 0.5832, 0.4856, 0.54], ["O", 0.4791, 0.5253, 0.4939], ["O", 0.7639, 0.4637, 0.5615], ["Mg", 0.6988, 0.5117, 0.6289], ["O", 0.9623, 0.0608, 0.766], ["O", 0.3894, 0.8093, 0.5735], ["Ti", 0.2476, 0.2373, 0.8282], ["Mg", 0.3894, 0.3896, 0.912], ["O", 0.0858, 0.3471, 0.6368], ["Mg", 0.0968, 0.3809, 0.9116], ["O", 0.8033, 0.3271, 0.7297], ["O", 0.5001, 0.2769, 0.9459], ["O", 0.7222, 0.6951, 0.8944], ["O", 0.126, 0.6237, 0.4605], ["O", 0.3473, 0.896, 0.7849], ["Ti", 0.0939, 0.1203, 0.7308], ["Mg", 0.7767, 0.0431, 0.5893], ["Ti", 0.4979, 0.1659, 0.5295], ["O", 0.4415, 0.1005, 0.5853], ["Ti", 0.9072, 0.524, 0.5371], ["O", 0.5235, 0.7135, 0.7501], ["O", 0.4171, 0.3172, 0.8495], ["O", 0.9653, 0.9956, 0.5041], ["O", 0.1214, 0.7383, 0.6397], ["Mg", 0.3538, 0.0359, 0.7378], ["O", 0.4008, 0.5476, 0.8004], ["O", 0.3018, 0.2769, 0.6233], ["O", 0.8801, 0.3771, 0.9926], ["O", 0.7443, 0.5387, 0.9561], ["O", 0.0702, 0.2928, 0.7223], ["O", 0.645, 0.5124, 0.6968], ["Ti", 0.8679, 0.6257, 0.9078], ["Mg", 0.4463, 0.9367, 0.6222], ["Ti", 0.7274, 0.2798, 0.5654], ["O", 0.0303, 0.2378, 0.9521], ["O", 0.7234, 0.0036, 0.6499], ["O", 0.4748, 0.9758, 0.4941], ["O", 0.6578, 0.1201, 0.5522], ["O", 0.9278, 0.6829, 0.8542], ["O", 0.7931, 0.0006, 0.9511], ["O", 0.9139, 0.4568, 0.8924], ["Mg", 0.5176, 0.78, 0.691], ["O", 0.268, 0.1769, 0.708], ["Mg", 0.6388, 0.1445, 0.9193], ["O", 0.6557, 0.3497, 0.8477], ["Ti", 0.21, 0.3136, 0.682], ["Ti", 0.2535, 0.1064, 0.5979], ["Mg", 0.9885, 0.1961, 0.6304], ["Ti", 0.4167, 0.6551, 0.6033], ["Ti", 0.7493, 0.8182, 0.6404], ["O", 0.0251, 0.083, 0.6781], ["O", 0.1273, 0.608, 0.9849], ["O", 0.0904, 0.0943, 0.5925], ["Mg", 0.02, 0.1237, 0.8275], ["O", 0.3677, 0.2201, 0.4926], ["O", 0.5504, 0.3572, 0.7694], ["O", 0.2829, 0.7901, 0.4862], ["O", 0.2466, 0.7075, 0.8203], ["Mg", 0.1449, 0.6746, 0.5793], ["O", 0.9591, 0.4607, 0.4855], ["O", 0.2008, 0.0373, 0.959], ["O", 0.6066, 0.1386, 0.464], ["O", 0.1415, 0.1413, 0.4658], ["Mg", 0.1111, 0.9253, 0.661], ["O", 0.8493, 0.8456, 0.4646]]}, "definitions": "The barrier for holes is the channel's valence edge less the insulator's, and that for electrons is the insulator's conduction edge less the channel's. By our own rule, the glass's valence edge passes over one filled level for every 20 anions, which in oxides usually puts it 0.2 to 0.7 eV under the highest, and with nitrogen can put it further. Its conduction edge passes over up to as many empty levels that are spread over fewer than ten atoms.", "run_times": ["r²SCAN and HSE06 on the channel's crystal in our DFT code (8 atoms): 26 s on 16 vCPUs (Intel Xeon).", "melt, quench and vibrations of the glass with PET-MAD, 6 runs (115 atoms): 2,374 to 3,459 s each on 4 vCPUs (AMD EPYC).", "r²SCAN relaxation of the glass in our DFT code, 6 runs (115 atoms): 113 to 442 s each on 16 vCPUs (AMD EPYC, Intel Xeon).", "levels of the glass in our DFT code, once with HSE06 and twice with dielectric-dependent PBE0, 6 runs (115 atoms): 313 to 863 s each on 16 vCPUs (AMD EPYC, Intel Xeon).", "melt and quench of the insulator on the channel with PET-MAD, 10 runs (229 atoms): 734 to 1,355 s each on 16 vCPUs (AMD EPYC, Intel Xeon).", "r²SCAN relaxation of the stack in our DFT code, 10 runs (229 atoms): 130 to 315 s each on 16 vCPUs (AMD EPYC, Intel Xeon)."]}